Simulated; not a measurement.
{"formula": "CuGa3As2Te2", "space_group": "P-4m2", "property": "point defect", "of": {"defect": "Ga on Cu's site"}, "method": {"name": "HSE06 supercell at one k-point, with the atoms held where r²SCAN+rVV10 left them after a search in PBEsol, and corrected for its size", "program": "VASP 6.6.1, with our DFT code for the band gap and the permittivities, and pydefect 0.10.1 for the correction", "known_error": "This sort of defect wasn't checked systematically, but donors' levels deeper than 0.1 eV were 0.3 eV from measured ones on average, and anion vacancies' 0.5 eV."}, "notes": ["Only the nearest neighbours are listed, so longer bonds may be left out.", "A shallow level's depth isn't the hybrid's own, since the model takes its mass and permittivity from the study in r²SCAN.", "The remaining notes are on the crystal's structure and ground state.", "r²SCAN+rVV10 puts Cu's and Ag's filled d levels too high, so such a compound's gap is typically 0.6 to 1.1 eV too narrow, and can close.", "With spin–orbit coupling a gap in r²SCAN+rVV10 is usually too narrow, so it needn't be nearer the real one than the gap without."], "caution": "Some of these results are doubtful; see the notes after them.", "structure": {"cell": {"a": 4.098, "c": 11.733}, "sites": [["Cu", "1a", 0, 0, 0], ["Ga", "1d", 0, 0, 0.5], ["Ga", "2f", 0.5, 0.5, 0.2653], ["As", "2g", 0, 0.5, 0.3822], ["Te", "2g", 0, 0.5, 0.8742]], "relaxed_in": "r²SCAN+rVV10", "starting_structure": "a calculated one, made by putting other elements into a structure from the Materials Project or the Crystallography Open Database and relaxing it with the learned potential PET-OMat"}, "values": {"host_band_gap_eV": 0.93, "stable_charges": [2, 1, 0], "further_charges_may_be_stable": true, "transition_levels": [{"charges": "+2/+1", "above_valence_band_eV": 0.9, "below_conduction_band_eV": 0.03, "kind": "shallow donor"}, {"charges": "+1/0", "above_valence_band_eV": 0.93, "below_conduction_band_eV": 0.0, "kind": "shallow donor"}]}, "ground_state": {"method": "r²SCAN+rVV10", "program": "our DFT code", "energy_above_hull_meV_per_atom": 16, "magnetic_order": "none"}, "notes_on_the_results": {"notes": ["Charges from +2 to 0 were calculated, in a supercell of 64 atoms whose images lie 11.6 Å apart. There, at one mean-value k-point, away from Γ, VASP relaxed ten defect structures with PBEsol, and then, with r²SCAN+rVV10, the best at each charge that the defect held. A relaxation stops, often at its first step in the second functional, once it is predicted to gain under 4 meV more in the first or 8 meV in the second, and that gain is counted. One that runs out of steps may have up to 50 meV left. The size correction (after Kumagai and Oba) uses a static permittivity of 12.3 to 12.5 by axis, from our DFT code's perturbation theory with r²SCAN. That functional gives this crystal a direct gap of only 0.42 eV, so the permittivity is a rough one, from a coarse k-mesh that avoids the points of high symmetry.", "VASP then ran HSE06 on two of the defect's structures and on the perfect cell, with the atoms held. Those are the states that were stable in r²SCAN or might become so, and the hybrid hasn't tested any other charge. The valence-band top is the perfect cell's highest level, moved by r²SCAN's step from its k-point to the true top, and the gap of 0.9 eV is HSE06's by our DFT code. These values leave out spin–orbit coupling, which narrows the ground state's gap by 0.12 eV.", "As the Fermi level rises through the gap, the defect's charge goes from +2 to +1, then 0. (+2/+1) is shallow: no deeper state of its electron was found, and a hydrogen-like model with a calculated band mass of 0.082 free-electron masses binds it by roughly 0.029 eV. (+1/0) is shallow: no deeper state of its electron was found, and a hydrogen-like model with a calculated band mass of 0.082 free-electron masses binds it by under 0.01 eV. No negative state was found to be stable in the gap.", "Counting from the valence-band top, the study from r²SCAN+rVV10's energies, in the same gap, has (+2/+1) shallow, about 0.029 eV from the conduction-band bottom by a hydrogen-like model; (+1/0) shallow, under 0.01 eV from the conduction-band bottom by a hydrogen-like model.", "At a charge of +2, it has 4 Te at 2.61 Å, where Cu had 4 Te at 2.53 Å.", "In HSE06 some of the charge is in a band at a charge of +1, so that state is left out.", "No run was made at a negative charge, since the search stops where PBEsol shows no level of the defect's own for more electrons, so such a state isn't ruled out.", "These further numbers aren't settled. A state at a charge of +1 isn't counted, since some of the charge is in a band. If it is counted, then by HSE06's own states, at +2 and +1, (+2/+1) lies 0.07 eV below the conduction-band bottom. The energy of so spread an electron depends on the cell. At its one k-point, the perfect crystal's lowest empty level lies 0.45 eV above the conduction-band bottom, and the electron gains up to 0.08 eV by exchange with itself."]}, "run_times": {"this_property": ["Our DFT code, r²SCAN single point, 2 runs (8 atoms): 11 s (50 k-points) and 14 s (196 k-points) on 4 vCPUs (AMD EPYC).", "Our DFT code, r²SCAN single point with band energies, 3 runs (8 atoms): from 11 s (147 k-points, bands at 4 k-points) to 30 s (128 k-points, bands at 85 k-points) on 4 vCPUs (AMD EPYC), summing to 54 s.", "Our DFT code, HSE06 single point with band energies (8 atoms, 147 k-points, bands at 3 k-points): 2.0 min on 16 vCPUs (AMD EPYC).", "Our DFT code, HSE06 single point (8 atoms, 147 k-points): 60 s on 16 vCPUs (AMD EPYC).", "Our DFT code, r²SCAN DFPT permittivity and Born charges with their ground state (8 atoms, 50 k-points): 6.3 min on 4 vCPUs (AMD EPYC).", "Our DFT code, r²SCAN DFPT Γ-point phonons with their ground state (8 atoms, 50 k-points): 22 min on 4 vCPUs (AMD EPYC).", "pydefect, finite-size charge corrections, 8 runs: 2 to 3 s each on 4 vCPUs (AMD EPYC), summing to 17 s.", "Its runs, timed or not, include those on the perfect crystal, and the semilocal search for the defect's structures."]}}